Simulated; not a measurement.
{"material": "amorphous SiO₂/largely crystalline HfO₂ with an oxide layer of 50% Ca and 50% La", "family": "dipole layers between amorphous silica and largely crystalline hafnia", "design": {"dopant": "Ca", "codopant": "La", "share": 50}, "added_cations_1e14_per_cm2": {"Ca": 3.63, "La": 3.63}, "method": "Learned potentials made this structure. NEP89 quenched the two films, and PET-MAD relaxed them, and then, with every mass set to 25 u, melted the middle of the stack at 5000 K, held it at 3200 K for 4.5 ps, cooled it to 1400 K in 9 ps and then to 100 K, and relaxed it. r²SCAN at 500 eV (PAW, Γ point, dipole correction) then relaxed it for up to 12 steps, towards 0.12 eV/Å. Atoms tagged 0 stayed where the potentials put them, and those tagged 2 moved as one body. The undoped stacks' and crystalline oxides' values were calculated beforehand in the DFT code, with the same PAW files. A threshold shift is the vacuum step of a blank, which is the same stack with a layer of HfO₂, less this stack's.", "check_against_measurements": "This method missed its check: for six elements, differences between mean shifts were 0.32 V off, where 0.25 was allowed and predicting no change gives 0.44. That supports a large change's direction, and not its size. The other quantities are unchecked. No measured shift was compared for Ca.", "limits": "There is no silicon channel, gate metal or fixed charge, and the layer was put at the interface by hand. The potentials have no explicit long-range electrostatics. PET-MAD's energies favour large dipoles more than r²SCAN's do, so it probably exaggerates differences between layers. The slab's free faces can set its gap. The melt's height is fixed by an assumed volume for each oxide, which the added thickness mostly repeats.", "note": "This is one small glass. Its step scatters from glass to glass by 0.6 to 1.2 V, depending on the layer, so only the mean of many is a prediction. A state's shares are as the DFT code divides it among the atoms, and another division would give other shares.", "zero_of_the_shifts": "The blank only adds HfO₂ to HfO₂, which should shift nothing, yet its vacuum step lies 0.26 ± 0.05 V from that of the stack with no layer, for an unknown cause. So the zero of these shifts is unsure by about that much, and those from the blank were mostly more negative than the measured ones.", "threshold_shift_of_all_cells_V": {"mean": -0.722, "standard_error": 0.076, "cells": 127, "mean_from_the_stack_with_no_layer": -0.454}, "r2SCAN": {"vacuum_step_hafnia_less_silica_eV": -0.12, "slab_gap_eV": 4.274, "highest_filled_state_shares": {"O": 0.95, "Si": 0.0, "Hf": 0.04, "La": 0.0, "Ca": 0.0}, "lowest_empty_state_shares": {"O": 0.68, "Si": 0.19, "Hf": 0.01, "La": 0.07, "Ca": 0.05}, "threshold_shift_V": -1.804, "largest_force_left_eV_per_angstrom": 0.107, "dopants": {"Ca": {"effective_coordination_number": 5.09, "oxygen_bond_angstrom": 2.334, "share_of_its_oxygens_on_Si": 0.4, "share_of_its_oxygens_on_Hf": 0.75}, "La": {"effective_coordination_number": 5.03, "oxygen_bond_angstrom": 2.404, "share_of_its_oxygens_on_Si": 0.61, "share_of_its_oxygens_on_Hf": 0.39}}, "Si_O_Si_bridges": 42, "oxygens_on_one_Si": 12, "O_O_bonds": 0}, "structure_from_the_learned_potentials": {"cell_angstrom": [10.5, 10.5, 29.0], "elements": "O O O O O Si O Si O O O O Si O Si O Si O Si O O O O Si O Si Si Si O Si O O O Si O Si Si O Si Si O O Si O O Si O Si O O O O O O O Si Si O O O O Si O O O O O O Si O O Si O O O O Hf O Hf Hf Hf Hf O O O O O O O Hf O O O O O O Hf O Hf Hf O O O O O O Hf O O O O Hf O Hf O O O Hf O Hf O O O O Hf O O O O O Hf Hf Hf O O Hf Hf O O Hf O Hf Hf Hf La O O O O O O O La Ca Ca La O O Ca O Ca La", "tags": "111010001010100110011111111010010001111111010010001100111010000001000010112111222221212221211121221211112122112121212222221122122212111112112112111111111111111111", "positions_angstrom": [[7.249, 0.316, 12.641], [2.137, 7.69, 9.874], [4.972, 7.126, 10.287], [7.817, 4.798, 8.038], [10.441, 4.019, 12.257], [1.522, 1.25, 6.287], [5.402, 3.393, 7.781], [4.64, 0.647, 6.418], [6.817, 8.356, 11.731], [2.52, 8.545, 5.467], [4.235, 4.595, 9.845], [1.077, 5.396, 6.768], [5.02, 10.405, 9.397], [9.558, 6.74, 7.999], [8.636, 4.002, 6.882], [9.453, 0.957, 9.346], [4.425, 5.756, 10.983], [3.071, 0.876, 6.173], [10.462, 2.067, 8.64], [2.962, 6.012, 11.64], [1.926, 8.317, 12.512], [7.548, 6.887, 9.62], [0.807, 8.228, 17.942], [9.682, 5.333, 11.714], [9.965, 1.5, 11.779], [1.819, 7.181, 11.4], [7.971, 9.419, 12.34], [1.106, 8.886, 6.184], [8.275, 5.525, 12.52], [4.436, 5.568, 5.786], [0.708, 10.421, 5.724], [0.617, 2.88, 9.894], [4.964, 9.688, 5.784], [10.241, 6.297, 6.58], [1.336, 2.779, 5.681], [6.855, 4.638, 12.79], [2.484, 2.609, 13.725], [9.095, 9.577, 11.179], [0.775, 0.872, 15.506], [10.143, 0.23, 10.727], [5.569, 5.407, 12.067], [9.361, 5.057, 10.145], [2.011, 4.146, 6.314], [1.145, 10.35, 10.601], [1.316, 8.785, 7.811], [4.153, 4.334, 8.266], [2.036, 2.454, 12.092], [5.995, 3.208, 6.256], [0.04, 7.7, 5.802], [4.352, 5.691, 7.407], [0.295, 6.539, 11.765], [6.394, 4.419, 14.314], [7.597, 3.036, 6.151], [9.241, 5.176, 5.912], [3.466, 9.884, 9.593], [0.54, 2.72, 11.519], [6.41, 7.866, 10.212], [9.753, 3.099, 7.623], [6.155, 9.216, 9.332], [5.626, 4.54, 5.392], [3.855, 8.33, 7.706], [4.02, 8.399, 6.076], [4.667, 7.1, 5.34], [5.421, 1.825, 5.652], [1.115, 1.322, 7.832], [5.215, 0.81, 10.681], [2.792, 3.655, 7.667], [5.012, 0.698, 8.002], [2.661, 8.774, 8.728], [3.067, 4.83, 5.272], [3.742, 1.565, 13.746], [8.626, 5.834, 8.967], [4.354, 9.221, 13.646], [3.791, 2.789, 18.786], [2.399, 2.189, 23.727], [6.309, 10.087, 15.389], [4.232, 9.472, 19.594], [5.993, 8.56, 19.694], [7.649, 8.587, 23.3], [2.398, 6.0, 22.205], [0.649, 8.588, 23.303], [0.649, 3.336, 23.302], [7.649, 7.114, 21.912], [9.299, 0.599, 20.083], [0.648, 9.838, 21.718], [0.547, 9.883, 14.906], [0.65, 1.865, 21.912], [5.9, 7.442, 23.726], [0.649, 4.588, 21.719], [6.095, 8.563, 14.201], [9.397, 9.881, 23.673], [4.132, 5.576, 17.858], [2.409, 5.442, 19.904], [7.832, 5.892, 17.975], [9.398, 2.189, 23.726], [0.976, 2.833, 18.557], [4.15, 8.586, 23.303], [7.648, 1.864, 21.912], [5.726, 1.773, 18.176], [5.898, 6.0, 22.204], [5.498, 2.541, 16.357], [0.608, 0.295, 18.321], [6.181, 3.451, 19.167], [7.884, 8.693, 17.778], [2.398, 7.44, 23.728], [9.405, 8.498, 19.735], [5.898, 0.751, 22.202], [9.399, 7.44, 23.727], [7.652, 0.918, 18.034], [2.478, 8.267, 19.87], [4.147, 4.586, 21.721], [0.738, 9.353, 19.676], [7.648, 9.837, 21.716], [2.42, 6.975, 18.093], [4.147, 9.836, 21.719], [2.87, 4.051, 14.247], [2.396, 9.882, 23.676], [2.398, 0.751, 22.203], [0.649, 7.115, 21.913], [9.399, 0.752, 22.201], [5.898, 2.191, 23.727], [5.898, 4.632, 23.678], [9.13, 3.417, 19.189], [9.44, 5.811, 20.098], [7.648, 3.336, 23.303], [4.149, 1.864, 21.913], [9.513, 7.522, 16.042], [4.148, 7.113, 21.916], [7.646, 4.587, 21.719], [2.396, 4.631, 23.679], [7.654, 4.778, 19.577], [9.399, 6.001, 22.203], [7.641, 9.744, 19.528], [5.882, 5.796, 20.092], [5.877, 0.577, 20.028], [2.395, 1.41, 18.307], [4.326, 4.552, 19.559], [9.398, 4.63, 23.676], [2.478, 0.401, 20.06], [9.588, 1.645, 18.357], [5.899, 9.882, 23.675], [0.489, 4.547, 19.517], [9.413, 7.219, 18.007], [4.149, 3.336, 23.303], [0.746, 7.571, 14.721], [7.014, 3.167, 12.183], [3.978, 8.31, 17.871], [2.518, 6.979, 16.006], [8.252, 8.699, 13.748], [2.188, 0.855, 16.35], [1.113, 1.987, 14.359], [9.888, 1.314, 16.274], [3.076, 10.378, 12.078], [3.748, 9.589, 16.033], [6.021, 7.264, 17.827], [4.419, 5.155, 15.531], [4.23, 0.337, 17.978], [5.613, 7.198, 15.462], [8.646, 9.715, 15.912], [0.569, 5.726, 17.966], [7.316, 1.617, 10.8], [6.059, 1.833, 14.288]]}, "structure_after_r2SCAN": {"cell_angstrom": [10.5, 10.5, 29.0], "elements": "O O O O O Si O Si O O O O Si O Si O Si O Si O O O O Si O Si Si Si O Si O O O Si O Si Si O Si Si O O Si O O Si O Si O O O O O O O Si Si O O O O Si O O O O O O Si O O Si O O O O Hf O Hf Hf Hf Hf O O O O O O O Hf O O O O O O Hf O Hf Hf O O O O O O Hf O O O O Hf O Hf O O O Hf O Hf O O O O Hf O O O O O Hf Hf Hf O O Hf Hf O O Hf O Hf Hf Hf La O O O O O O O La Ca Ca La O O Ca O Ca La", "tags": "111010001010100110011111111010010001111111010010001100111010000001000010112111222221212221211121221211112122112121212222221122122212111112112112111111111111111111", "positions_angstrom": [[7.525, 0.422, 12.4], [2.185, 7.59, 9.776], [5.036, 7.167, 10.301], [7.817, 4.798, 8.038], [10.473, 3.976, 12.21], [1.522, 1.25, 6.287], [5.402, 3.393, 7.781], [4.64, 0.647, 6.418], [6.955, 8.413, 11.702], [2.52, 8.545, 5.467], [4.31, 4.611, 9.831], [1.077, 5.396, 6.768], [5.049, 10.392, 9.401], [9.558, 6.74, 7.999], [8.636, 4.002, 6.882], [9.486, 0.969, 9.382], [4.515, 5.771, 10.968], [3.071, 0.876, 6.173], [10.462, 2.067, 8.64], [3.052, 5.992, 11.611], [2.048, 8.282, 12.393], [7.573, 6.892, 9.616], [1.476, 8.333, 17.834], [9.781, 5.318, 11.648], [10.322, 1.38, 11.809], [1.902, 7.129, 11.307], [8.172, 9.474, 12.225], [1.106, 8.886, 6.184], [8.387, 5.609, 12.435], [4.436, 5.568, 5.786], [0.708, 10.421, 5.724], [0.649, 2.895, 9.858], [4.964, 9.688, 5.784], [10.241, 6.297, 6.58], [1.336, 2.779, 5.681], [7.023, 4.662, 12.631], [2.818, 2.81, 13.534], [9.325, 9.48, 11.096], [1.456, 0.971, 15.384], [10.322, 0.182, 10.666], [5.687, 5.44, 12.028], [9.408, 5.034, 10.091], [2.011, 4.146, 6.314], [1.295, 10.277, 10.382], [1.316, 8.785, 7.811], [4.153, 4.334, 8.266], [2.248, 2.644, 11.949], [5.995, 3.208, 6.256], [0.04, 7.7, 5.802], [4.352, 5.691, 7.407], [0.41, 6.487, 11.647], [6.665, 4.341, 14.156], [7.597, 3.036, 6.151], [9.241, 5.176, 5.912], [3.552, 9.789, 9.635], [0.697, 2.73, 11.484], [6.471, 7.904, 10.208], [9.753, 3.099, 7.623], [6.232, 9.242, 9.307], [5.626, 4.54, 5.392], [3.855, 8.33, 7.706], [4.02, 8.399, 6.076], [4.667, 7.1, 5.34], [5.421, 1.825, 5.652], [1.115, 1.322, 7.832], [5.265, 0.821, 10.658], [2.792, 3.655, 7.667], [5.012, 0.698, 8.002], [2.661, 8.774, 8.728], [3.067, 4.83, 5.272], [4.052, 1.737, 13.533], [8.626, 5.834, 8.967], [4.564, 9.191, 13.588], [4.454, 2.875, 18.77], [3.058, 2.279, 23.629], [6.564, 10.097, 15.262], [4.851, 9.564, 19.504], [6.609, 8.654, 19.603], [8.308, 8.677, 23.202], [3.056, 6.09, 22.107], [1.308, 8.678, 23.205], [1.308, 3.426, 23.204], [8.308, 7.204, 21.814], [9.937, 0.711, 19.961], [1.307, 9.928, 21.62], [1.71, 10.029, 14.654], [1.308, 1.955, 21.815], [6.559, 7.532, 23.628], [1.308, 4.678, 21.622], [6.35, 8.557, 14.077], [10.056, 9.971, 23.576], [4.769, 5.667, 17.801], [3.046, 5.539, 19.804], [8.5, 6.005, 17.867], [10.057, 2.279, 23.628], [1.593, 2.943, 18.434], [4.808, 8.676, 23.206], [8.307, 1.954, 21.814], [6.35, 1.859, 18.086], [6.557, 6.09, 22.106], [6.032, 2.528, 16.247], [1.292, 0.4, 18.245], [6.836, 3.576, 18.99], [8.434, 8.773, 17.703], [3.057, 7.53, 23.631], [10.043, 8.614, 19.602], [6.556, 0.841, 22.104], [10.057, 7.53, 23.63], [8.276, 0.989, 17.891], [3.115, 8.344, 19.814], [4.805, 4.676, 21.623], [1.395, 9.451, 19.584], [8.307, 9.927, 21.619], [3.057, 7.043, 18.072], [4.806, 9.926, 21.621], [3.236, 4.242, 14.052], [3.055, 9.972, 23.579], [3.057, 0.841, 22.105], [1.308, 7.205, 21.816], [10.058, 0.842, 22.103], [6.557, 2.281, 23.629], [6.557, 4.722, 23.581], [9.767, 3.505, 19.044], [10.084, 5.902, 20.009], [8.307, 3.426, 23.205], [4.808, 1.954, 21.816], [10.103, 7.801, 15.935], [4.807, 7.203, 21.818], [8.305, 4.677, 21.622], [3.054, 4.721, 23.582], [8.316, 4.876, 19.465], [10.058, 6.091, 22.106], [8.25, 9.843, 19.438], [6.55, 5.89, 19.994], [6.534, 0.676, 19.921], [3.036, 1.552, 18.259], [4.999, 4.643, 19.49], [10.057, 4.72, 23.578], [3.125, 0.488, 19.987], [10.232, 1.709, 18.239], [6.558, 9.972, 23.578], [1.111, 4.645, 19.413], [10.038, 7.368, 17.896], [4.808, 3.426, 23.206], [1.416, 7.636, 14.733], [7.207, 3.262, 11.896], [4.569, 8.411, 17.776], [3.137, 6.942, 15.971], [8.466, 8.831, 13.66], [2.819, 1.184, 16.271], [1.509, 2.174, 14.277], [10.515, 1.131, 16.147], [3.124, 10.373, 12.186], [4.193, 9.761, 15.984], [6.61, 7.327, 17.727], [4.822, 5.165, 15.485], [4.828, 0.435, 17.905], [6.1, 7.151, 15.336], [8.917, 9.825, 15.835], [1.174, 5.841, 17.876], [7.326, 1.664, 10.551], [6.34, 1.863, 14.108]]}, "run_times": ["melt and quench of 2 cells with the learned potential PET-MAD, 64 runs (162 atoms): 2,109 to 5,651 s each on 4 vCPUs (AMD EPYC, Intel Xeon).", "r²SCAN relaxation, 128 runs (162 atoms): 99 to 1,797 s each on 16 vCPUs (AMD EPYC, Intel Xeon).", "HSE06 single point, 4 runs (162 atoms): 420 to 709 s each on 16 vCPUs (AMD EPYC)."]}